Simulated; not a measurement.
{"conductor": "Ta (bcc)", "boundary": "Σ3 (111)[1-10] symmetric tilt boundary", "disorientation_deg": 60.0, "series": ["The resistance of grain boundaries in Ta (bcc): symmetric tilt about [1-10]", "The resistance of grain boundaries in Ta (bcc): symmetric tilt about [11-2]", "The resistance of grain boundaries in Ta (bcc): twist on (111)", "The resistance of grain boundaries in Ta (bcc): the misorientation of the (111) twin, on other planes through [1-10]", "The resistance of the Σ3 (111)[1-10] symmetric tilt boundary in cubic conductors"], "method": "Landauer transmission at zero bias between two semi-infinite perfect crystals, from plane-wave PAW DFT in our DFT code, in r²SCAN, PBEsol, LAK (the meta-GGA of Lebeda, Aschebrock and Kümmel) and PBEsol+SOC (with spin–orbit coupling), all on one structure. The junction's potential comes from a slab of 215 atoms, with about 15 Å or more of each crystal, k-points that span 38 Å or more, a Gaussian smearing of 0.1 eV and no search for lower electronic states. Each crystal's potential comes from a bulk run of its own. The plane waves fade out smoothly around 330 eV in r²SCAN, 300 eV in PBEsol, 570 eV in LAK and 300 eV in PBEsol+SOC. The conductance per area, G, is averaged over the electrons' energies at 300 K, with the atoms at rest, and is summed over 39 inequivalent k-points in r²SCAN, which the program refined. With G₁ and G₂ the perfect crystals' ballistic conductances, the specific resistance is 1/G − (1/G₁ + 1/G₂)/2, a formula that takes the arriving electrons' directions to be randomised. 1 fΩ m² is 10⁻¹⁵ Ω m². In r²SCAN, PBEsol, LAK and PBEsol+SOC we left out the program's second self-consistent run, at 300 K and on refined k-points.", "structure_found_by": "The clean boundary is flat, ordered and at 0 K. 24,973 trials on interatomic potentials, ranked by the learned potential PET-MAD, proposed its forms. r²SCAN relaxed the best in a periodic bicrystal, whose boundaries are about 14 Å apart, and this is the lowest that ended soundly, or the simplest that ties with it. It was then set between two perfect crystals at r²SCAN's lattice, which were held at the offset of that bicrystal's grains, and r²SCAN relaxed the 21 Å between them again, in a slab with about 7 Å or more of each.", "tests": "On 15 ordered grain boundaries in 11 conductors, 25 Å of each crystal in the slab changed the resistance by at most 0.5%. Relaxing a region about 10 Å thicker around each of those boundaries changed its resistance by at most 2%. As a second code, SIESTA with TBtrans repeated 200 of our smaller ordered boundaries in PBEsol, on the same structures and by the same formula. Of those, 95 had a guest, and 183 were drawn at random. It gave no result on 2 more. Our DFT code's whole resistance differed from SIESTA's by a median 1.3%, and by at most 20%.", "lab_check": "This method missed its lab check. As a share of what measured polycrystals show for each boundary crossed, which is itself uncertain by up to twofold, the median resistance of clean coincidence boundaries was about 90% in Al, 20% in Cu and 20% in Ni. Against less certain measurements it was about 50% in Au and 80% in Mo. Aluminium's coherent twin resisted 9 times as much as in its one measurement, in each of two programs. Earlier studies by this method missed too, as real boundaries in bulk metals resisted more than the calculated ones.", "doubts": ["Some of these results are doubtful; see the notes after them."], "results": {"r²SCAN": {"specific_resistance_fOhm_m2": 0.991, "conductance_per_fOhm_m2": 0.6357, "perfect_crystal's_ballistic_conductance_per_fOhm_m2": 1.72, "percent_of_channels_reflected": 63.0, "program's_estimate_of_the_k_sum's_error_in_the_conductance_percent": 0.8}, "PBEsol": {"specific_resistance_fOhm_m2": 0.929, "conductance_per_fOhm_m2": 0.6682, "perfect_crystal's_ballistic_conductance_per_fOhm_m2": 1.76, "percent_of_channels_reflected": 62.1, "program's_estimate_of_the_k_sum's_error_in_the_conductance_percent": 0.5}, "LAK": {"specific_resistance_fOhm_m2": 1.09, "conductance_per_fOhm_m2": 0.5866, "perfect_crystal's_ballistic_conductance_per_fOhm_m2": 1.63, "percent_of_channels_reflected": 64.1, "program's_estimate_of_the_k_sum's_error_in_the_conductance_percent": 0.5}, "PBEsol+SOC": {"specific_resistance_fOhm_m2": 0.935, "conductance_per_fOhm_m2": 0.6646, "perfect_crystal's_ballistic_conductance_per_fOhm_m2": 1.75, "percent_of_channels_reflected": 62.1, "program's_estimate_of_the_k_sum's_error_in_the_conductance_percent": 0.6}}, "range_across_methods_as_percent_of_their_mean": 16.6, "resistivity_that_one_such_boundary_across_a_line_every_10_nm_would_add_uOhm_cm": {"r²SCAN": 9.91, "PBEsol": 9.29, "LAK": 10.9, "PBEsol+SOC": 9.35}, "copper_calculated_likewise": {"boundary": "Σ5 (210)[001] symmetric tilt boundary", "specific_resistance_fOhm_m2": {"r²SCAN": 0.142, "PBEsol": 0.14, "LAK": 0.146}, "this_boundary's_over_that": {"r²SCAN": 7.0, "PBEsol": 6.6, "LAK": 7.5}}, "the_boundary": {"about": "In r²SCAN, for the clean boundary in the periodic bicrystal. A bond joins atoms within 3.99 Å. An atom is disturbed if its neighbours lie, as a root mean square, over a tenth of the shortest bond from their places in either grain. The grains are distorted even in their middles, so the bicrystal's two boundaries interact. ", "lattice_constants_A": [3.305, 3.305, 3.305], "energy_J_m2": 1.348, "excess_volume_A3_per_A2": 0.2, "repeat's_area_A2": 75.7, "the_boundary's_plane_is": "a mirror", "disturbed_atoms_per_nm2": 33.0, "net_bonds_missing_per_nm2": 1.3, "shortest_distances_A": {"bicrystal": {"Ta–Ta": 2.6}, "bulk": {"Ta–Ta": 2.86}}}, "its_electrons": {"method": "r²SCAN", "percent_reflected_at_0.15_eV_below_the_Fermi_level_at_it_and_0.15_eV_above": [62, 63, 65]}, "structure": {"repeat_in_the_plane_A": [[9.3474, 0.0, 0.0], [4.6737, 8.0951, 0.0]], "lower_crystal": {"fills_the_heights_below_A": 3.799, "vectors_A": [[2.3369, -4.0476, 0.0], [4.6737, 0.0, 0.0], [2.3369, -1.3492, 0.954]], "atoms_A": [["Ta", 2.337, 4.048, 7.138]]}, "atoms_between_A": [["Ta", 0.0, 0.0, 4.241], ["Ta", 4.674, 0.007, 4.266], ["Ta", 7.004, 4.044, 4.266], ["Ta", 2.343, 4.044, 4.266], ["Ta", 7.004, 6.75, 5.231], ["Ta", 11.691, 6.75, 5.231], ["Ta", 9.347, 2.691, 5.231], ["Ta", 4.674, 2.698, 5.251], ["Ta", 9.347, 5.397, 6.172], ["Ta", 4.674, 5.385, 6.19], ["Ta", 2.347, 1.355, 6.19], ["Ta", 7.001, 1.355, 6.19], ["Ta", 2.346, 4.043, 7.139], ["Ta", 0.0, 0.0, 7.086], ["Ta", 7.002, 4.043, 7.139], ["Ta", 4.674, 0.01, 7.139], ["Ta", 7.0, 6.752, 8.086], ["Ta", 11.695, 6.752, 8.086], ["Ta", 9.347, 2.686, 8.086], ["Ta", 4.674, 2.698, 8.196], ["Ta", 9.347, 5.397, 8.955], ["Ta", 7.025, 1.341, 9.04], ["Ta", 2.322, 1.341, 9.04], ["Ta", 4.674, 5.413, 9.04], ["Ta", 2.374, 4.026, 9.977], ["Ta", 6.973, 4.026, 9.977], ["Ta", 4.674, 0.043, 9.977], ["Ta", 0.0, 0.0, 9.975], ["Ta", 11.653, 6.728, 10.958], ["Ta", 9.347, 2.735, 10.958], ["Ta", 7.042, 6.728, 10.958], ["Ta", 4.674, 2.698, 11.594], ["Ta", 9.347, 5.397, 11.689], ["Ta", 2.224, 1.284, 11.826], ["Ta", 4.674, 5.527, 11.826], ["Ta", 7.124, 1.284, 11.826], ["Ta", 11.596, 4.098, 12.798], ["Ta", 7.099, 4.098, 12.798], ["Ta", 9.347, 7.994, 12.798], ["Ta", 0.0, 0.0, 12.851], ["Ta", 9.347, 5.397, 14.275], ["Ta", 11.855, 6.844, 14.275], ["Ta", 3.2, 1.847, 14.275], ["Ta", 9.347, 2.501, 14.275], ["Ta", 6.84, 6.844, 14.275], ["Ta", 6.148, 1.847, 14.275], ["Ta", 4.674, 4.4, 14.275], ["Ta", 0.0, 0.0, 15.699], ["Ta", 11.596, 4.098, 15.752], ["Ta", 9.347, 7.994, 15.752], ["Ta", 7.099, 4.098, 15.752], ["Ta", 7.124, 1.284, 16.724], ["Ta", 2.224, 1.284, 16.724], ["Ta", 4.674, 5.527, 16.724], ["Ta", 9.347, 5.397, 16.861], ["Ta", 4.674, 2.698, 16.956], ["Ta", 9.347, 2.735, 17.593], ["Ta", 7.042, 6.728, 17.593], ["Ta", 11.653, 6.728, 17.593], ["Ta", 0.0, 0.0, 18.575], ["Ta", 4.674, 0.043, 18.573], ["Ta", 6.973, 4.026, 18.573], ["Ta", 2.374, 4.026, 18.573], ["Ta", 4.674, 5.413, 19.51], ["Ta", 2.322, 1.341, 19.51], ["Ta", 7.025, 1.341, 19.51], ["Ta", 9.347, 5.397, 19.595], ["Ta", 4.674, 2.698, 20.354], ["Ta", 7.0, 6.752, 20.465], ["Ta", 11.695, 6.752, 20.465], ["Ta", 9.347, 2.686, 20.465], ["Ta", 2.346, 4.043, 21.411], ["Ta", 0.0, 0.0, 21.464], ["Ta", 7.002, 4.043, 21.411], ["Ta", 4.674, 0.01, 21.411], ["Ta", 9.347, 5.397, 22.378], ["Ta", 4.674, 5.385, 22.36], ["Ta", 2.347, 1.355, 22.36], ["Ta", 7.001, 1.355, 22.36], ["Ta", 7.004, 6.75, 23.319], ["Ta", 11.691, 6.75, 23.319], ["Ta", 9.347, 2.691, 23.319], ["Ta", 4.674, 2.698, 23.299], ["Ta", 0.0, 0.0, 24.31], ["Ta", 4.674, 0.007, 24.284], ["Ta", 7.004, 4.044, 24.284], ["Ta", 2.343, 4.044, 24.284]], "upper_crystal": {"fills_the_heights_above_A": 24.752, "vectors_A": [[-2.3369, 4.0476, 0.0], [-4.6737, 0.0, 0.0], [-2.3369, 1.3492, 0.954]], "atoms_A": [["Ta", 2.337, 4.048, 21.413]]}}, "notes_on_the_results": {"doubts": ["Few or none of the search's random starts led straight to this form, so a lower one may well exist.", "The bicrystal in which it was searched was distorted even in its grains' middles, so thicker grains may have another form.", "In the transmission's longer slab r²SCAN leaves a force of 0.12 eV/Å on a relaxed atom."]}, "run_times": ["r²SCAN relaxation between two leads, in our DFT code (143 atoms): 199 s on 32 vCPUs (AMD EPYC).", "r²SCAN transmission in our DFT code (215 atoms): 782 s on 32 vCPUs (AMD EPYC).", "PBEsol transmission in our DFT code (215 atoms): 1,429 s on 32 vCPUs (Intel Xeon).", "LAK transmission in our DFT code (215 atoms): 3,876 s on 32 vCPUs (Intel Xeon).", "PBEsol+SOC transmission in our DFT code (215 atoms): 418 s on one H100."]}